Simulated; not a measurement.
{"formula": "CsCeFeSe3", "space_group": "Cmcm", "property": "magnetocrystalline anisotropy and orbital moments", "method": {"name": "r²SCAN with spin–orbit coupling, by second variation with a local stand-in for r²SCAN's exchange–correlation kernel in the spins' response", "program": "dft", "known_error": "Our tests hardly cover such a crystal, and so don't give its error."}, "notes": ["These values belong to the calculated collinear order, which may well not be the real one, and another order would have others.", "None of the figures below is given as a value, since its Ce has a 4f moment, which semilocal functionals spread into a band, so that in our tests on CeRh₃B₂ and CePd₂Al₃, of three such metals, PBE's easy direction was wrong.", "The finest k-mesh has 864 points, with 202 empty bands and a smearing of 0.1 eV.", "In the calculated order, spins are opposed in all of the Ce–Fe pairs at 3.52 Å and in none of the Ce–Ce pairs at 4.24 Å. The real crystal's pattern can be another.", "An element's sites are numbered as they come in the structure.", "The remaining notes are on the crystal's structure and ground state.", "r²SCAN leaves the 4f electron of trivalent Ce at the Fermi level, which can make an insulator a metal. A partly filled 4f shell has several states in r²SCAN, and a calculation can end in one that is up to 0.1 eV per atom above the lowest.", "r²SCAN+rVV10 can give a metal moments that are too large, or that the real one lacks, and can choose the wrong order.", "r²SCAN puts the magnetic metals Cr, Fe and Co too low in energy beside many of their compounds, so this crystal's energy above the hull may be too high."], "caution": "The crystal's structure or ground state is in some doubt; see the notes after the results.", "values": {"anisotropy_constant_MJ_per_m3": null}, "structure": {"cell": {"a": 4.241, "b": 15.867, "c": 11.066}, "sites": [["Cs", "4c", 0, 0.2592, 0.25], ["Ce", "4a", 0, 0, 0], ["Fe", "4c", 0, 0.5313, 0.25], ["Se", "4c", 0, 0.9429, 0.25], ["Se", "8f", 0, 0.3808, 0.5686]], "relaxed_in": "r²SCAN+rVV10", "starting_structure": "a calculated one from the Alexandria database"}, "ground_state": {"method": "r²SCAN+rVV10", "program": "dft", "energy_above_hull_meV_per_atom": 43, "magnetic_order": "ferrimagnetic", "kind_of_order_is_decided_in_this_method": false}, "notes_on_the_results": {"notes": ["Spin–orbit coupling is added to the collinear state by second variation. In r²SCAN the spin moments within atomic spheres are Ce −0.84, Fe 3.32, Se1 0.08, Se2 0.07 μB. The net spin moment gives μ₀M = 0.19 T. The magnetic atoms are taken to be those of Ce and Fe.", "The easiest direction comes out as b. Spins along a cost 0.007 meV per magnetic atom more, and along c, the hardest, 0.607. The barrier between the first two is K = 0.012 MJ/m³, to within about 0.001 from the k-points and their smearing.", "Orbital moments within atomic spheres, in second variation, with the spins along b and then along a, and positive where parallel to the atom's spin: Ce −0.203 and −0.178; Fe 0.083 and 0.076; Se1 0.000 and 0.002 μB.", "The remaining notes are on the crystal's structure and ground state.", "The magnetic order is undecided, since the lowest states are too close to rank with confidence.", "The ground state's bands, in r²SCAN+rVV10, touch or overlap only slightly, and that functional can close a real gap."]}, "run_times": {"this_property": ["r²SCAN single point with force-theorem magnetic anisotropy, 2 runs (12 atoms, 108 k-points, spin-polarised): 2.3 min and 5.5 min (864-point k-mesh for the non-self-consistent bands) on 16 vCPUs (Intel Xeon).", "pymatgen, Ewald sums of magnetic dipoles: 1 s on 4 vCPUs (AMD EPYC).", "Together these used 2.1 vCPU-hours."]}}